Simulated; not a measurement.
{"formula": "BaAu2SnSe4", "space_group": "I222", "property": "orbital make-up of the electronic states", "method": {"name": "r²SCAN+rVV10, with Löwdin's projections of the states", "program": "our DFT code", "known_error": "In our tests on 61 crystals, our DFT code and VASP agreed within 0.05 eV on a centre and 1 point on a share nine times in ten, but another choice of orbitals often changes a share by 10 to 60% of itself, and typically moves a centre by 0.1 eV, or by 0.3 for an early metal's d and 0.7 for a metal's p."}, "notes": ["Our DFT code projects the states on free atoms' orbitals, made orthogonal by Löwdin's method, and our own script averages over energy, so counts and shares are approximate.", "A shell's centre is the mean energy of the middle 80% of its filled states, over all its element's atoms, and its marks are the means around their 10% and 90% points. Its count includes its share of the bonds, so a formally empty shell has one too.", "Energies are from the valence-band top, and states are counted down to −12 eV, or −17 for Ba 5p, Sn 5s, Sn 5p and Se 4p. A shell may have gaps between its marks, so its centre is a mean and needn't be a level. Weight in a distant band can pull a mark far out, and the centre too.", "The shares of the highest filled and the lowest empty state are means over any states that are degenerate with them. Those within 0.3 eV can differ, since a flatter band nearby can outweigh that state.", "The rest of the states lies in shells that aren't named, such as most elements' outer s, or in no orbital, as between the atoms. Most metals' empty p shells aren't projected on, so their neighbours' counts and shares take in part of that weight.", "The empty d shell of Ba is projected on for the shares, and not for the counts.", "The d shell of Ba is wide enough to take in part of the neighbours' states, so its weight in the filled states can be too high.", "These states are calculated without spin–orbit coupling, which would split Au 5d, Ba 5p, Se 4p and Sn 5p."], "caution": "The crystal's structure or ground state is in some doubt; see the notes after the results.", "values": {"filled_shells": {"Ba 5p": {"electrons_per_atom": 6.0, "centre_eV": -13.61, "lower_mark_eV": -14.2, "upper_mark_eV": -13.1}, "Au 5d": {"electrons_per_atom": 9.6, "centre_eV": -3.56, "lower_mark_eV": -5.1, "upper_mark_eV": -1.9}, "Sn 5s": {"electrons_per_atom": 1.3, "centre_eV": -8.74, "lower_mark_eV": -14.3, "upper_mark_eV": -5.6}, "Sn 5p": {"electrons_per_atom": 2.1, "centre_eV": null, "lower_mark_eV": null, "upper_mark_eV": -2.4}, "Se 4p": {"electrons_per_atom": 4.7, "centre_eV": -3.23, "lower_mark_eV": -6.0, "upper_mark_eV": -1.4}}, "shares_within_0.3_eV_of_the_valence_band_top_percent": {"Se 4p": 38, "Au 5d": 27, "Sn 5p": 2, "Ba 5d": 1, "the rest": 32}, "shares_within_0.3_eV_of_the_conduction_band_bottom_percent": {"Se 4p": 44, "Sn 5s": 27, "Ba 5d": 10, "Au 5d": 4, "Sn 5p": 1, "the rest": 15}, "shares_of_the_highest_filled_state_percent": {"Se 4p": 35, "Au 5d": 25, "Sn 5p": 1, "the rest": 37}, "shares_of_the_lowest_empty_state_percent": {"Se 4p": 27, "Ba 5d": 17, "Sn 5s": 13, "Au 5d": 7, "the rest": 35}}, "structure": {"cell": {"a": 6.83, "b": 8.052, "c": 8.375}, "sites": [["Ba", "2a", 0, 0, 0], ["Au", "4j", 0, 0.5, 0.1757], ["Sn", "2c", 0, 0, 0.5], ["Se", "8k", 0.2136, 0.1829, 0.3209]], "relaxed_in": "r²SCAN+rVV10", "starting_structure": "a calculated one, made by putting other elements into a structure from the Materials Project or the Crystallography Open Database and relaxing it with the learned potential PET-OMat"}, "ground_state": {"method": "r²SCAN+rVV10", "program": "our DFT code", "energy_above_hull_meV_per_atom": 22, "magnetic_order": "none"}, "notes_on_the_results": {"notes": ["Part of Sn 5p lies far down, among the s bands, which pull its lower mark down to −13.7 eV, and can pull its centre too, which comes out at −5.96 eV, so neither is given as a value.", "The highest energy at which Ba 5p holds most of the states is −13.77 eV, with no empty range between that and the next filled states.", "The remaining notes are on the crystal's structure and ground state.", "The crystal lies 22 meV per atom above another structure of this formula, one built by analogy with a form of BaAu₂SnS₄, in space group C222_1.", "At its size, the gap in r²SCAN+rVV10 is typically 20 to 40% too narrow, by our tests, and can be under half the real one."]}, "run_times": {"this_property": ["Our DFT code, r²SCAN+rVV10 single point with density of states, 2 runs (8 atoms, 6×6×6 k-mesh, 11×11×11 k-mesh for the density of states): 42 to 48 s each on 16 vCPUs (AMD EPYC).", "Of these, the runs added for the analysis of the shells (methods run: r²SCAN+rVV10) used 13 vCPU-minutes.", "Of these, the runs added for the analysis of the band edges (methods run: r²SCAN+rVV10) used 11 vCPU-minutes.", "A calculation may also rest on runs that weren't added for it."]}}